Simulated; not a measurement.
{"film": "amorphous In–Ga–Zn oxide (In:Ga:Zn = 1:1:4)", "defect": "one added H", "method": "Plane-wave PAW DFT in VASP 6.6.1, with the potentials In_d, Ga_d_GW, Zn, O and H, at 450 eV, in a periodic amorphous cell of about 72 metal atoms, made self-consistent at the one k-point (¼, ¼, ¼). Each run begins with a rough one in PBEsol, which in a charged cell gives a BRMIX warning, as it starts from neutral atoms. Every run is a single point at a structure that r²SCAN relaxed in our DFT code, in a cell that a learned potential had quenched. A defect's structure is a minimum from a search about one site. It needn't be the lowest there, nor its charge the stable one. The cell has one defect for about 100 O, and a uniform background cancels any charge. Its O are matched to the perfect film's by the least movement, which also names any vacant site, and a distance from the defect is from the nearest of that site and its H. r²SCAN and LAK are meta-GGAs, and HSE06 is a screened hybrid. A quadrupole coupling, as NMR sees it, is C_Q = eQV_zz/h, where V_zz is the largest principal value in size of the electric field gradient at the nucleus, with the atoms at rest and no spin. η is that tensor's asymmetry, from 0 to 1, and near 1 the sign of C_Q means little. Q is 2.85783 for ²H, −25.58 for ¹⁷O, 772 for ¹¹⁵In, 107 for ⁷¹Ga and 122 for ⁶⁷Zn, in mb (Pyykkö, Mol. Phys. 116, 1328, 2018), the last good to 8%. The cores are frozen, so their polarisation is left out. The atoms described are any H, any hydroxyl's O, the nearest metal to any H on metal and, where electrons are trapped, the nearby metal or pair of metals whose spheres gain most s electrons in r²SCAN. Beside an H, those must also match the metals that hold the electrons in our DFT code. If that leaves no O or no metal, the most changed one is added, which is that within 4 Å whose 1s level the defect moves most, up or down. In, Ga and Zn count as bonded to O within 2.65, 2.35 and 2.5 Å, and to H within 2.45, 2.2 and 2.25, and H to O within 1.3.", "film's_making": "The film is modelled by 6 cubic, periodic and stoichiometric cells of 156 atoms, with no surface and no hydrogen of their own. A learned potential cooled each from a melt, at 10 K/ps from 1,900 to 700 K, at no pressure. 2 more of this film's cells were dropped for beginning to crystallise. r²SCAN relaxed the cells to zero pressure, though a cube keeps a shear stress of about 1 GPa, and aged them: it put a vacancy (neutral, and +2) or a proton at each O, or a hydride beside each metal atom, relaxed, undid that and relaxed again, and kept any form that was over 0.04 eV lower with no O–O or metal–metal bond. A wider search can still find lower ones. A sputtered or ALD film isn't made so, and its structure may differ.", "known_errors": "Against PySCF's r²SCAN with all electrons in 11 small molecules, the gradients at In, Ga and Zn were on average 10 to 12% too small with the usual potentials, and 2 to 4% with semicore ones, which free the next s and p shells. With either they were about 4% too small at O, and 3% too large at H. In four cells of amorphous InGaZnO₄, semicore potentials raised In's by 10%, Ga's by 9% and Zn's by 4%. No value here is corrected for that. In five defects' cells with the usual potentials, a cutoff of 600 eV or four k-points moved an element's in r²SCAN by under 1% on average. No larger cell was tried, and no second code has repeated a film.", "lab_check": "Against seven measured couplings of Zn, Ga and O in crystalline oxides and hydroxides, r²SCAN's median miss was 20%, which misses our bar of 15%, LAK's 20% and HSE06's 18%. r²SCAN's were 20 to 26% too small at three Ga, 43% at the one Zn, and up to 17% too large at three O. With semicore potentials, which we tried afterwards, its median miss was 18%. We found none at In or H, or in a film.", "series": "Quadrupole couplings: added H atoms in amorphous In–Ga–Zn oxide (In:Ga:Zn = 1:1:4)", "cell": {"name": "cell 2, site 146", "atoms_with_no_defect": "In12 Ga12 Zn48 O84", "side_Å": 12.43, "film's_density_g/cm³": 5.7}, "charge": "+1", "hydrogen_is": "a hydroxyl", "atoms_within_4_Å_of_the_defect_or_described_below,_by_their_numbers_in_this_cell,_xyz_in_Å": "H 156: 0.00 0.00 0.00; O 135: -0.74 -0.65 -0.14; O 146: 1.30 0.83 0.36; Zn 49: 0.04 -2.00 -1.51; In 9: -1.27 -1.01 1.99; O 130: -0.56 2.37 -1.01; Ga 20: 0.88 1.51 2.02; O 127: -0.96 1.06 2.31; In 5: 2.72 -0.63 -0.04; Zn 33: 1.51 2.19 -1.10; In 11: -1.31 1.00 -2.41; O 115: 1.99 -2.09 -1.38; O 99: -0.92 -1.01 -2.91; In 10: -1.74 2.65 0.92; O 122: 2.67 0.83 -2.05; O 123: 2.40 -1.75 1.83; O 109: -0.75 -2.97 1.70; Zn 57: -3.60 -0.23 -0.23; O 136: 0.24 3.24 1.81; O 144: -3.41 1.50 0.54; O 86: -2.99 -2.24 -0.53; O 128: 2.39 0.90 2.85; O 72: 0.03 -1.13 3.72; O 139: -3.28 0.24 -2.07; Zn 26: -1.63 -3.53 0.14; Zn 37: 1.11 -3.29 1.81", "nuclei": [{"nucleus": "²H of atom 156", "is": "a hydroxyl's H", "neighbours_(and_how_many_O_each_metal_has)": "nearest O at 0.998 and 1.59 Å; its O has Zn at 2.07 Å (4 O), In at 2.22 Å (5 O)", "C_Q_MHz": {"r²SCAN": 0.192, "LAK": 0.189, "HSE06": 0.193}, "η": {"r²SCAN": 0.09, "LAK": 0.09, "HSE06": 0.09}}, {"nucleus": "¹⁷O of atom 135", "is": "a hydroxyl's O", "neighbours_(and_how_many_O_each_metal_has)": "Zn at 2.07 Å (4 O), In at 2.22 Å (5 O); H at 0.998 Å", "from_the_defect_Å": 1.0, "in_the_perfect_film": "Zn at 1.95 Å (4 O), In at 2.04 Å (5 O), In at 2.10 Å (6 O)", "moved_from_there_Å": 1.94, "in_the_perfect_film_in_r²SCAN": {"C_Q_MHz": 4.01, "η": 0.33}, "C_Q_MHz": {"r²SCAN": 3.76, "LAK": 3.75, "HSE06": 3.93}, "η": {"r²SCAN": 0.68, "LAK": 0.85, "HSE06": 0.65}}, {"nucleus": "⁶⁷Zn of atom 26", "is": "the most changed metal within 4 Å", "neighbours": "O at 1.88, 1.95, 1.99 and 2.00 Å; nearest metal Zn at 2.70 Å", "from_the_defect_Å": 3.9, "in_the_perfect_film": "O at 1.91, 1.94, 1.97 and 2.03 Å; nearest metal Zn at 2.63 Å", "moved_from_there_Å": 0.08, "in_the_perfect_film_in_r²SCAN": {"C_Q_MHz": -21.4, "η": 0.21}, "C_Q_MHz": {"r²SCAN": -14.4, "LAK": -14.6, "HSE06": -15.1}, "η": {"r²SCAN": 0.37, "LAK": 0.36, "HSE06": 0.35}}], "other_atoms_within_4_Å": {"columns": "the atom (and its neighbours), its distance from the defect in Å, C_Q in MHz in the perfect film in r²SCAN, the same here in r²SCAN, LAK and HSE06, and η here in r²SCAN", "rows": ["O 146 (InGaZn) 1.59 -3.86 -3.40 -3.22 -3.59 0.89", "Zn 49 (4 O) 2.51 27.5 -15.7 -16.0 -16.2 0.85", "In 9 (5 O) 2.57 -258 -237 -237 -251 0.07", "O 130 (In2Zn2) 2.64 3.19 3.72 3.56 3.87 0.74", "Ga 20 (4 O) 2.67 20.7 -19.4 -19.4 -20.5 0.76", "O 127 (In2GaZn, was InGaZn2) 2.71 -3.37 2.26 2.14 2.36 0.65", "In 5 (6 O) 2.79 -114 159 158 167 0.99", "Zn 33 (5 O) 2.88 9.5 12.0 12.3 12.2 0.61", "In 11 (5 O) 2.92 -211 -201 -200 -214 0.71", "O 115 (InZn3) 3.20 2.57 2.73 2.59 2.85 0.59", "O 99 (In2Zn2) 3.21 3.76 -1.68 -1.54 -1.82 0.88", "In 10 (6 O) 3.30 -164 109 108 116 0.92", "O 122 (InGaZn2) 3.47 3.86 3.30 3.08 3.48 0.67", "O 123 (InGaZn2) 3.49 2.24 2.48 2.43 2.58 0.23", "O 109 (InZn2, was InZn3) 3.51 0.83 3.43 3.15 3.56 0.36", "Zn 57 (4 O) 3.62 14.4 25.2 25.8 25.7 0.43", "O 136 (InGa2) 3.72 5.39 4.43 4.17 4.59 0.42", "O 144 (InZn2, was InZn3) 3.76 1.87 5.45 5.11 5.65 0.23", "O 86 (InZn3) 3.77 -2.70 3.95 3.79 4.06 0.23", "O 128 (Ga2Zn) 3.82 -3.62 -4.59 -4.43 -4.69 0.32", "O 72 (InZn3) 3.89 -2.56 -1.36 -1.27 -1.47 0.71", "O 139 (In3Zn) 3.89 1.67 2.24 2.17 2.35 0.40", "Zn 37 (4 O) 3.91 10.1 -17.7 -18.0 -18.5 0.55"]}, "run_times": ["r²SCAN ground state, with core levels and field gradients, in VASP, 2 runs (156 to 157 atoms): 633 to 717 s each on 16 vCPUs (AMD EPYC).", "LAK ground state, with core levels and field gradients, in VASP (157 atoms): 643 s on 16 vCPUs (AMD EPYC).", "HSE06 ground state, with core levels and field gradients, in VASP (157 atoms): 2,596 s on 16 vCPUs (AMD EPYC)."]}